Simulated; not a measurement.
{"formula": "Lu2Hf2O7", "space_group": "C2/m", "property": "Bader charges", "method": {"name": "r²SCAN, with Bader's analysis of the density", "program": "our DFT code", "known_error": "In our tests on over 100 crystals, our DFT code's and VASP's mean charges of an element differed by 0.01 e in the median, and by about 0.3 e at most, in perchlorates, where our DFT code's match a calculation with all the electrons."}, "notes": ["Sites are numbered by element in the order of the structure's list, and are given only where an element's atoms differ by 0.05 e or more.", "A Bader charge is not an oxidation state: in a salt it's usually smaller, and in an alloy it also counts how the atoms share the space.", "Our own script averages the atoms' charges, and gives any maximum of the density on a bond between two like atoms of a non-metal or metalloid to those atoms.", "The values leave out spin–orbit coupling.", "The remaining notes are on the crystal's structure and ground state.", "The gap in r²SCAN is typically 20 to 30% too narrow, by our tests.", "With spin–orbit coupling a gap in r²SCAN is usually too narrow, so it needn't be nearer the real one than the gap without."], "caution": "The crystal's structure or ground state is in some doubt; see the notes after the results.", "values": {"mean_charges_e": {"Lu": 2.23, "Hf": 2.63, "O": -1.39}, "charges_of_unlike_sites_e": {"O1": -1.33, "O2": -1.43, "O3": -1.38}, "mean_basin_volumes_Å3": {"Lu": 12.8, "Hf": 11.6, "O": 17.6}}, "structure": {"cell": {"a": 6.805, "b": 9.298, "c": 5.509, "beta": 100.06}, "sites": [["Lu", "4g", 0, 0.31, 0], ["Hf", "4i", 0.2572, 0, 0.3985], ["O", "2c", 0, 0, 0.5], ["O", "4i", 0.4415, 0, 0.733], ["O", "8j", 0.2315, 0.1759, 0.1989]], "relaxed_in": "r²SCAN", "starting_structure": "a calculated one from the Alexandria database"}, "ground_state": {"method": "r²SCAN", "program": "our DFT code", "energy_above_hull_meV_per_atom": 129, "magnetic_order": "none"}, "notes_on_the_results": {"notes": ["The remaining notes are on the crystal's structure and ground state.", "Another structure of this formula, one built by analogy in space group Fd-3m, lies 42 meV per atom below the crystal."]}, "run_times": {"this_property": ["Our DFT code, r²SCAN single point with Bader charges (11 atoms, 240 k-points): 29 s on 4 vCPUs (AMD EPYC)."]}}